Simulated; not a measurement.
{"formula": "Mn2VSe6", "space_group": "C2/m", "property": "phonon spectrum", "method": {"name": "harmonic phonons by finite displacements in r²SCAN+rVV10", "program": "The DFT code for the forces and phonopy 4.13 for the interpolation, with our own scripts for the force constants and sums", "known_error": "In our tests on crystals that r²SCAN makes magnetic metals, the highest optical frequency at Γ, without any longitudinal shift, was typically 4% from the measured one and at worst 19% (12 crystals), but it gave a stable ferromagnet (hcp Co) a large imaginary mode in two programs."}, "notes": ["The force constants are from frozen waves at 6 distinct wavevectors, on a superlattice that is at least 6 Å across. The softest waves were calculated again with more k-points.", "The electrons are smeared by 0.15 eV, which weakens any anomaly that comes from the Fermi surface.", "The sums over the modes are given whether or not the crystal survives to each temperature, and leave out anharmonicity, thermal expansion, the electrons' part and the spins' part.", "The k-points can move a metal's low modes far: in our tests a denser mesh raised one by half in one metal, and made a large imaginary one real in another.", "An instability that the Fermi surface causes between the calculated wavevectors could be missed, as could a weak one to a uniform strain.", "The Debye temperature is that of a Debye spectrum with the same mean frequency, and can lie far from the usual one, which rests on the sound waves.", "The dispersion's lines are in the reciprocal axes of the conventional cell, and run from Γ up to the wave that doubles the primitive cell. A point with * is interpolated, which is least sure for the lowest branches, and can make a real mode imaginary. On a superlattice under 10 Å across, a low mode with * can be off by half or more, as one was in our test of HfVGe.", "Wavevectors q are in the reciprocal axes of the conventional cell.", "The remaining notes are on the crystal's structure and ground state.", "Without a U, r²SCAN+rVV10 can turn an insulating sulfide or selenide with moments into a metal, as r²SCAN did GaV₄S₈ in our tests, though most such metals had no gap in HSE06 either.", "r²SCAN+rVV10 can give a metal moments that are too large, or that the real one lacks, and can choose the wrong order."], "caution": "Some of these results are doubtful; see the notes after them.", "values": {"has_imaginary_modes": false, "highest_frequency_cm-1": 293, "optical_frequencies_at_gamma_cm-1": [71, 78, 79, 88, 89, 102, 116, 134, 138, 146, 151, 161, 165, 169, 178, 192, 204, 219, 220, 224, 247, 267, 282, 290], "frequencies_at_zone_boundary_cm-1": {"q = (1, 0, 1/2)": [16, 20, 49, 69, 75, 76, 84, 99, 102, 122, 134, 137, 146, 153, 158, 163, 169, 174, 185, 205, 218, 223, 225, 247, 271, 282, 293], "q = (1, 0, 0)": [33, 35, 45, 45, 67, 70, 94, 100, 104, 129, 133, 147, 147, 147, 148, 155, 166, 174, 184, 211, 219, 225, 233, 242, 271, 285, 287], "q = (0, 0, 1/2)": [37, 38, 46, 47, 66, 73, 95, 98, 103, 122, 134, 147, 148, 148, 149, 159, 166, 174, 181, 209, 219, 225, 235, 242, 276, 284, 288], "q = (1/2, 1/2, 0)": [79, 89, 92, 100, 102, 104, 127, 130, 139, 141, 147, 148, 156, 158, 160, 163, 171, 182, 191, 204, 221, 233, 241, 246, 264, 278, 283], "q = (1/2, 1/2, 1/2)": [84, 91, 94, 99, 105, 105, 124, 126, 134, 142, 147, 147, 156, 161, 164, 165, 172, 181, 192, 204, 221, 234, 241, 246, 262, 277, 283]}, "dispersion_cm-1": {"(ζ, 0, 0)": {"ζ = 0": [0, 0, 0, 71, 78, 79, 88, 89, 102, 116, 134, 138, 146, 151, 161, 165, 169, 178, 192, 204, 219, 220, 224, 247, 267, 282, 290], "ζ = 1/2*": [15, 23, 38, 55, 65, 86, 89, 98, 101, 120, 133, 140, 146, 150, 157, 163, 167, 175, 188, 209, 219, 224, 225, 247, 268, 283, 289], "ζ = 1": [33, 35, 45, 45, 67, 70, 94, 100, 104, 129, 133, 147, 147, 147, 148, 155, 166, 174, 184, 211, 219, 225, 233, 242, 271, 285, 287]}, "(0, ζ, 0)": {"ζ = 0": [0, 0, 0, 71, 78, 79, 88, 89, 102, 116, 134, 138, 146, 151, 161, 165, 169, 178, 192, 204, 219, 220, 224, 247, 267, 282, 290], "ζ = 1/2*": [79, 88, 93, 101, 102, 104, 128, 129, 139, 142, 144, 150, 155, 158, 160, 163, 172, 181, 191, 210, 213, 236, 241, 248, 262, 280, 282], "ζ = 1": [33, 35, 45, 45, 67, 70, 94, 100, 104, 129, 133, 147, 147, 147, 148, 155, 166, 174, 184, 211, 219, 225, 233, 242, 271, 285, 287]}, "(0, 0, ζ)": {"ζ = 0": [0, 0, 0, 71, 78, 79, 88, 89, 102, 116, 134, 138, 146, 151, 161, 165, 169, 178, 192, 204, 219, 220, 224, 247, 267, 282, 290], "ζ = 1/4*": [18, 24, 38, 57, 66, 86, 91, 95, 102, 117, 134, 140, 146, 150, 159, 164, 166, 175, 186, 207, 219, 225, 226, 246, 271, 283, 289], "ζ = 1/2": [37, 38, 46, 47, 66, 73, 95, 98, 103, 122, 134, 147, 148, 148, 149, 159, 166, 174, 181, 209, 219, 225, 235, 242, 276, 284, 288]}}, "density_of_states": {"bin_width_cm-1": 20, "percent_of_modes": [0, 1, 4, 5, 10, 8, 10, 16, 12, 4, 7, 5, 7, 8, 3]}, "mean_frequency_cm-1": 161, "mean_frequency_by_element_cm-1": {"Mn": 212, "V": 166, "Se": 143}, "debye_temperature_of_the_mean_frequency_K": 309, "widest_gap_cm-1": 0, "zero_point_energy_meV_per_atom": 30.0, "vibrational_free_energy_meV_per_atom": {"50 K": 29, "100 K": 25, "200 K": 6, "298 K": -25, "600 K": -162, "1000 K": -404}, "vibrational_entropy_J_per_K_mol_atoms": {"50 K": 3.7, "100 K": 11.8, "200 K": 25.3, "298 K": 34.5, "600 K": 51.4, "1000 K": 64.0}, "isochoric_heat_capacity_J_per_K_mol_atoms": {"50 K": 7.4, "100 K": 16.2, "200 K": 22.0, "298 K": 23.6, "600 K": 24.6, "1000 K": 24.8}, "isochoric_specific_heat_at_298_K_J_per_g_K": 0.334, "mean_on_site_force_constant_N_per_m": {"Mn": 163, "V": 96, "Se": 109}, "rms_displacement_along_one_axis_at_298_K_Å": {"Mn": 0.1, "V": 0.116, "Se": 0.103}, "rms_displacement_along_one_axis_at_0_K_Å": {"Mn": 0.044, "V": 0.051, "Se": 0.043}, "rms_displacement_by_axis_at_298_K_Å": {"Mn": {"a": 0.108, "b": 0.086, "c": 0.108}, "V": {"a": 0.121, "b": 0.104, "c": 0.129}, "Se": {"a": 0.11, "b": 0.093, "c": 0.108}}}, "structure": {"cell": {"a": 15.68, "b": 3.463, "c": 7.365, "beta": 105.65}, "sites": [["Mn", "4i", 0.3333, 0, 0.6673], ["V", "2a", 0, 0, 0], ["Se", "4i", 0.167, 0, 0.094], ["Se", "4i", 0.1689, 0, 0.5731], ["Se", "4i", 0.4974, 0, 0.752]], "relaxed_in": "r²SCAN+rVV10", "starting_structure": "a calculated one from the Alexandria database"}, "ground_state": {"method": "r²SCAN+rVV10", "program": "dft", "energy_above_hull_meV_per_atom": 17, "magnetic_order": "ferromagnetic"}, "notes_on_the_results": {"notes": ["The zone's boundary is listed only where a wave doubles the cell. The softest mode there has 75% of its kinetic energy on Se and 18% on Mn.", "The spectrum has no gap wider than 6 cm⁻¹.", "The displacements are rough, since they rest on long waves that slide layers, chains or molecules past one another.", "The forces are those of its calculated ferromagnetic order at 0 K."]}, "run_times": {"this_property": ["r²SCAN+rVV10 single point, 92 runs (spin-polarised): from 49 s (9 atoms, 384 k-points) to 5.8 min (18 atoms, 432 k-points) on 16 vCPUs (AMD EPYC), summing to 3.3 h.", "phonopy, phonon spectrum and thermal properties from given force constants (9 atoms): 2 s on 4 vCPUs (AMD EPYC).", "phonopy, phonon density of states from given force constants (9 atoms): 2 s on 4 vCPUs (AMD EPYC).", "phonopy, phonon dispersion from given force constants (9 atoms): 1 s on 4 vCPUs (AMD EPYC).", "Together these used 52 vCPU-hours."]}}